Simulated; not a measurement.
{"formula": "VMnRh2", "space_group": "P4/mmm", "property": "optical response and colour of a metal", "method": {"name": "r²SCAN", "program": "dft", "known_error": "In our tests on 21 metals, its reflectance near 633 nm missed the measured one by 4 percentage points in the median, but by 19 to 28 in copper, TiN and AuAl₂, and in an earlier test by 38 in VN."}, "notes": ["The spectrum is that of independent particles, without local fields or spin–orbit coupling. The free electrons' damping isn't calculated, but taken as 0.1 eV. The transitions between bands are smeared by 0.1 eV, and their lifetimes, which would smooth peaks and dips, are left out.", "A reflectance is a flat surface's at normal incidence, and the colour is that of its mirror reflection in daylight. They and ε are means over polarisations. The film is free-standing and has that mean ε, and the sunlight is AM1.5G. The sphere is far smaller than the wavelength, and a value for a range is a mean over photon energy.", "These are the figures of the magnetic order that is given, and can change much with that order. The plasma energy and colour can be far off if the moments are false.", "The lowest plasmon is taken as the first energy at which ε₁ rises through zero with an ε₂ under 2, or under 5 if that zero is sharp. The strongest peak of energy loss can lie far higher. Over 8 eV ε₁ often grazes zero, so the plasmon can be many eV wide, and another zero could have counted. Its energy hasn't been tested against measurement.", "The remaining notes are on the crystal's structure and ground state.", "r²SCAN can give a metal moments that are too large, or that the real one lacks, and can choose the wrong order."], "values": {"unscreened_plasma_energy_of_free_electrons_eV": 5.3, "least_unscreened_plasma_energy_over_polarisations_eV": 4.93, "polarisation_of_plasmon_and_onset": "along c", "lowest_plasmon_eV": 10.99, "interband_onset_eV": null, "reflectance_percent": {"450 nm": 66, "550 nm": 62, "633 nm": 60, "650 nm": 61}, "permittivity_at_633_nm": {"ε1": 3.4, "ε2": 33}, "interband_ε2": {"0.5 eV": 52, "0.75 eV": 37, "1 eV": 29, "1.25 eV": 36, "1.5 eV": 40, "2 eV": 33, "3 eV": 24, "5 eV": 7.4}, "colour_CIELAB": {"L*": 83, "a*": -1, "b*": -3, "C*": 3}, "sunlight_absorbed_by_an_opaque_piece_percent": 36, "daylight_through_a_10_nm_film_percent": 11, "width_of_hyperbolic_range_eV": 0.0, "absorption_of_a_small_sphere_in_water_um2_per_um3": {"400 to 700 nm": 8.3, "700 to 1350 nm": 3.6}, "mean_interband_ε2_from_800_to_2500_nm": 37}, "structure": {"cell": {"a": 3.91, "c": 3.568}, "sites": [["V", "1a", 0, 0, 0], ["Mn", "1c", 0.5, 0.5, 0], ["Rh", "2e", 0, 0.5, 0.5]], "relaxed_in": "r²SCAN", "starting_structure": "a calculated one from the Open Quantum Materials Database"}, "ground_state": {"method": "r²SCAN", "program": "dft", "energy_above_hull_meV_per_atom": 60, "magnetic_order": "ferrimagnetic"}, "notes_on_the_results": {"notes": ["The free electrons' plasma energy is 5.30 eV (4.9 across c and 6.0 along c). The plasmon is given for light polarised along c, where the crystal conducts best. That polarisation's ε₁ first rises through zero at 1.08 eV, but with an ε₂ of 22 that is too damped to count as a plasmon. The lowest zero that is sharp, or has little loss, is the plasmon at 10.99 eV.", "Up to 8 eV, the mean ε₂ of the transitions between bands has a local peak of 41 at 1.5 eV. For light polarised along c, the ε₂ of the transitions between bands is already over 1 at 0.3 eV, the lowest energy that is looked at, so no onset is given. A clear window, in which it stays under 1 just above the plasmon, is looked for only where the plasmon lies under 5 eV.", "The absorption of a small sphere of it in water has no strong, clear peak between 0.5 and 5 eV, but rises to 63 μm² per μm³ by 5 eV. The sphere's plasmon needs ε₁ near −3.5 and a small ε₂.", "From 0.98 eV to 1.08 eV, ε₁ is negative for one polarisation and positive for another. But to count as hyperbolic it has to be larger in size than ε₂ in both, and no such range is 0.05 eV wide. Within that stretch it comes nearest at 1.05 eV, where ε is 5.9 + 35i across c and −3.3 + 22i along c."]}, "run_times": {"this_property": ["r²SCAN single point with independent-particle optics (4 atoms, 3,744 k-points, 1,872-point k-mesh for the optics, 71 bands, k·p interpolation between the k-points, spin-polarised): 1.8 min on 4 vCPUs (AMD EPYC)."]}}